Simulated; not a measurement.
{"formula": "K", "space_group": "Im-3m", "property": "sound speeds, the Debye temperature, and rough estimates of the thermal conductivity", "method": {"name": "Christoffel's equation for sound, starting from the crystal as relaxed in RPBE", "program": "dft", "run_in": "RPBE", "by_quantity": ["Debye temperature, longitudinal speed of sound, transverse speed of sound: RPBE, from the elastic constants"], "in_general": "The elastic constants, from strained cells in the ground state's own method, give the speeds and the Debye temperature. Cahill's model gives the conductivity of a glass, and Slack's formula a rough one for the crystal, with no scattering calculated and the anharmonicity guessed from Poisson's ratio. In our test on 51 measured crystals, with r²SCAN's elastic constants, Slack's was typically off by a factor of 2.6, either way. The ground state's own program gives the stresses. Our own scripts fit the elastic constants to them, and apply the published formulas."}, "values": {"longitudinal_sound_speed_of_a_polycrystal_in_km/s": 2.4, "shear_sound_speed_of_a_polycrystal_in_km/s": 1.18, "Debye_mean_of_the_sound_speeds_in_km/s": 1.23, "highest_sound_speed_in_any_direction_in_km/s": 2.81, "lowest_sound_speed_in_any_direction_in_km/s": 0.62, "acoustic_impedance_of_a_polycrystal_in_MRayl": 1.9, "Debye_temperature_from_the_elastic_constants_in_K": 85, "least_lattice_thermal_conductivity_at_300_K_by_Cahill's_model_in_W/(m_K)": 0.14, "lattice_thermal_conductivity_at_300_K_by_Slack's_formula_in_W/(m_K)": null}, "structure": {"cell": {"a": 5.437}, "sites": [["K", "2a", 0, 0, 0]], "relaxed_in": "RPBE", "starting_structure": "a measured one from the Crystallography Open Database"}, "notes_on_the_results": {"notes": ["Sound, from the elastic constants by the DFT code's RPBE: in a polycrystal 2.40 km/s lengthwise and 1.18 in shear, from a bulk modulus of 3.1 GPa, a shear modulus of 1.1 GPa and a density of 0.81 g/cm³. Its acoustic impedance is 1.9 MRayl.", "The three waves' speeds in km/s are 2.10, 1.73 and 1.73 along a. Over all directions they range from 0.62 to 2.81.", "Debye temperature: 85 K, from a mean speed of 1.23 km/s, which is over the single crystal's directions and weights the slowest waves most.", "Cahill's model gives 0.14 W/(m K) at 300 K for the conductivity that its lattice would have as a glass, which is roughly the least that it could have.", "In RPBE it is a metal, whose electrons carry and scatter heat, so Slack's estimate is left out."]}, "run_times": {"this_calculation": ["RPBE relaxation in a fixed cell for the elastic constants, 2 runs (1 atom, 17×17×17 k-mesh, 1 step): 5 s each on 4 vCPUs (AMD EPYC)."]}}